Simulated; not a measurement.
{"formula": "In2AsP", "space_group": "P-4m2", "property": "surface energy and band edges", "of": {"face": "(1 1 2)", "termination": "In2AsP, with In2AsP at 2.11 Å beneath it as cut"}, "method": {"name": "r²SCAN+rVV10 on a slab, with HSE06 for the band edges that are marked so", "program": "dft", "known_error": "In our tests on ten faces, ionisation energies were on average 0.4 eV off in HSE06 and 0.8 in r²SCAN, and up to 1.1 and 1.7 too low (MgO), and seven faces' affinities 0.3 and 0.4 eV off on average, and up to 0.9 and 1.2; the surface energy is untested."}, "notes": ["The cut breaks 4.0 In–As (2.62 Å) and 4.0 In–P (2.56 Å) bonds per nm², for the two new faces together.", "The slab is bare and stoichiometric. A learned potential (PET-OMat) chose its cut and starting positions, from which r²SCAN+rVV10 relaxed it, with its middle held. A reconstruction may have been missed."], "caution": "The crystal's structure or ground state is in some doubt; see the notes after the results.", "values": {"surface_energy_J_per_m2": 0.76, "ionisation_energy_eV": 5.21, "electron_affinity_eV": 4.65, "ionisation_energy_hse06_eV": 5.37, "electron_affinity_hse06_eV": 4.48, "gap_at_face_eV": 0.57, "tensile_surface_stress_averaged_over_directions_N_per_m": 0.5, "outer_atoms_move_out_from_slab_middle_A": {"In": -0.46, "P": 0.19, "As": 0.31}}, "structure": {"cell": {"a": 4.231, "c": 5.98}, "sites": [["In", "2g", 0, 0.5, 0.2578], ["As", "1a", 0, 0, 0], ["P", "1c", 0.5, 0.5, 0.5]], "relaxed_in": "r²SCAN+rVV10", "starting_structure": "a calculated one from the Materials Project", "slab": {"atoms": 40, "thickness_A": 21.2, "surface_cell": {"a": 5.98, "b": 8.46, "gamma": 90.0}}}, "ground_state": {"method": "r²SCAN+rVV10", "program": "dft", "energy_above_hull_meV_per_atom": 5, "magnetic_order": "none"}, "notes_on_the_results": {"notes": ["The remaining notes are on the crystal's structure and ground state.", "At its size, the gap in r²SCAN+rVV10 is typically 20 to 40% too narrow, by our tests, and can be under half the real one."]}, "run_times": {"this_property": ["The learned potential PET-OMat, first guess at the structure, which DFT may not use (4 atoms): 8 s on 4 vCPUs (AMD EPYC).", "The learned potential PET-OMat, screening and relaxations of candidate slabs, 3 runs (at most 128 atoms): from 34 s (1 face) to 4.1 min (12 faces) on 16 vCPUs (AMD EPYC), summing to 5.3 min.", "r²SCAN+rVV10 single point, 8 runs: from 12 s (8 atoms, 1,100 k-points) to 84 s (32 atoms, 100 k-points, cell with vacuum) on 16 vCPUs (AMD EPYC), summing to 4.7 min.", "r²SCAN+rVV10 single point, 8 runs: from 8 s (8 atoms, 150 k-points) to 2.6 min (28 atoms, 20 k-points, cell with vacuum) on 4 vCPUs, summing to 5.7 min.", "r²SCAN+rVV10 relaxation in a fixed cell, 4 runs (cell with vacuum): from 20 s (16 atoms, 24 k-points, 5 steps) to 43 s (40 atoms, 12 k-points, 5 steps) on 16 vCPUs (AMD EPYC), summing to 2.4 min.", "r²SCAN+rVV10 relaxation in a fixed cell, 2 runs (cell with vacuum): 61 s (28 atoms, 12 k-points, 4 steps) and 3.5 min (24 atoms, 16 k-points, 5 steps) on 4 vCPUs (AMD EPYC).", "r²SCAN+rVV10 single point with band energies, 3 runs (cell with vacuum): from 40 s (32 atoms, 25 k-points, bands at 24 k-points) to 97 s (40 atoms, 20 k-points, bands at 22 k-points) on 16 vCPUs (AMD EPYC), summing to 3.1 min.", "r²SCAN+rVV10 single point with band energies (4 atoms, 245 k-points, bands at 1 k-point): 9 s on 4 vCPUs (AMD EPYC).", "HSE06 single point (4 atoms, 245 k-points): 15 s on 16 vCPUs (AMD EPYC).", "HSE06 single point, 3 runs (cell with vacuum): from 4.1 min (16 atoms, 12 k-points) to 12 min (28 atoms, 6 k-points) on 16 vCPUs (AMD EPYC), summing to 22 min.", "Together these used 11 vCPU-hours.", "These runs were for 3 cuts of its faces together."]}}